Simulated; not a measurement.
{"formula": "KAg2PSe4", "space_group": "I-42m", "property": "refractive index and optical absorption", "method": {"name": "r²SCAN+rVV10 by independent particles, moved to HSE06's gap, without excitons, local fields, phonons or spin–orbit coupling", "program": "dft", "known_error": "In our tests on 54 crystals with direct gaps over 1.2 eV, it missed the refractive index measured below the gap by 3% on average, while Abbe numbers were about a quarter too high, and absorption near the edge was often only half the measured."}, "notes": ["Local fields, which are strong in a molecule or a molecular ion, would lower the index most along its bonds, and can halve the birefringence.", "The onsets share the error of HSE06's gap. In our tests on 80 compounds of Cu or Ag, HSE06 missed the measured gap by 0.35 eV on average, and was usually too narrow.", "Coordinates of k are in the reciprocal axes of the conventional cell.", "The remaining notes are on the crystal's structure and ground state.", "r²SCAN+rVV10 puts Cu's and Ag's filled d levels too high, so such a compound's gap is typically 0.6 to 1.1 eV too narrow, and can close."], "caution": "Some of these results are doubtful; see the notes after them.", "values": {"refractive_index_at_long_wavelengths": 2.54, "electronic_permittivity": 6.48, "refractive_index_at_589_nm": 2.81, "refractive_index_at_589_nm_by_polarisation": {"across c": 2.9, "along c": 2.63}, "birefringence_at_long_wavelengths": 0.224, "birefringence_at_589_nm": 0.272, "abbe_number": null, "onset_of_direct_absorption_at_1_per_μm_eV": 2.48, "onset_above_band_gap_eV": 1.25, "onset_of_direct_absorption_at_10_per_μm_eV": 2.86, "direct_absorption_at_589_nm_per_μm": 0.06, "efficiency_of_an_ideal_solar_cell_0.5_μm_thick_by_direct_absorption_percent": 6.2}, "structure": {"cell": {"a": 6.961, "c": 8.361}, "sites": [["K", "2a", 0, 0, 0], ["Ag", "4d", 0, 0.5, 0.25], ["P", "2b", 0, 0, 0.5], ["Se", "8i", 0.1875, 0.1875, 0.3531]], "relaxed_in": "r²SCAN+rVV10", "starting_structure": "a calculated one, made by putting other elements into a structure from the Materials Project or the Crystallography Open Database and relaxing it with the learned potential PET-OMat"}, "ground_state": {"method": "r²SCAN+rVV10", "program": "dft", "energy_above_hull_meV_per_atom": 2, "magnetic_order": "none"}, "notes_on_the_results": {"notes": ["Every transition is moved up by 0.60 eV, which makes the least direct gap 1.61 eV, as in HSE06. The band gap in HSE06 is 1.23 eV, and without phonons nothing is absorbed between the two.", "The transition across r²SCAN+rVV10's least direct gap, at the zone-boundary point k = (0, 0, 1), is forbidden or nearly so: its Kane energy 2|p|²/m is under 0.01 eV. The first transition at that point whose mean Kane energy is 1 eV or more lies 1.75 eV higher.", "Direct absorption that is under 1 per μm, but can still matter in a thick piece, begins at the least direct gap of 1.61 eV.", "Some polarisation reaches 1 per μm at 2.42 eV, and at 2.55 eV all of them do, a spread of 0.13 eV. By axis, it is first reached at 2.55 eV across c and 2.42 eV along c.", "Up to 9 eV, the mean ε₂, smoothed by 0.1 eV, has peaks of 8.2 at 4.0 eV, 8.9 at 5.4 eV and 7.7 at 8.0 eV.", "Light of 589 nm lies above the direct gap, so the index there is the real part of a complex one, which we haven't tested and which can change fast with the wavelength. The mean index rises by 0.3899 from 656 to 486 nm, for an Abbe number of 4.6, which doesn't count, since the crystal absorbs at or near those wavelengths.", "Sunlight (AM1.5G) offers 38.3 mA/cm² above the band gap of 1.23 eV, of which a film 500 nm thick on a mirror, with no reflection at its front, absorbs 7.5 by direct transitions. With only the radiative loss of a perfect absorber with that gap, a film's efficiency would be 6.2%. With so indirect a gap a real film also absorbs with a phonon's help, as silicon does, and could be far more efficient."]}, "run_times": {"this_property": ["HSE06 single point with band energies (8 atoms, 5×5×5 k-mesh, bands at 3 k-points): 43 s on 16 vCPUs (Intel Xeon 6975P-C).", "r²SCAN+rVV10 single point with independent-particle optics (8 atoms, 192 k-points, 48-point k-mesh for the optics, 96 bands, k·p interpolation between the k-points): 28 s on 4 vCPUs (AMD EPYC).", "r²SCAN+rVV10 single point with independent-particle optics (8 atoms, 192 k-points, 1 k-point for the optics, 13 empty bands): 17 s on 4 vCPUs (AMD EPYC).", "Together these used 14 vCPU-minutes."]}}